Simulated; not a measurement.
{"formula": "Y2Pd3Sn5", "space_group": "Cmc2_1", "property": "electric field gradients and quadrupole couplings", "method": {"name": "r²SCAN", "program": "our DFT code", "known_error": "In our tests on 74 crystals, 83 quadrupole couplings of various elements lay typically 10% from the measured ones, and within 25% four times in five, though small ones can be far off."}, "notes": ["The gradients are for atoms at rest. Vzz is the tensor's principal value of largest size. A coupling is the size of eQVzz/h, for the isotope's tabulated quadrupole moment Q (Stone, IAEA, INDC(NDS)-0833, 2021). A site's number counts its element's sites in the structure's order.", "Spin–orbit coupling is left out, which can move the gradients at and beside Sn. In our tests it moved some heavy elements' by next to nothing, and Bi's in Bi₂Se₃ by over half."], "caution": "Some of these results are doubtful; see the notes after them.", "values": {"sites": {"Y1": {"Vzz_1e21_V_per_m2": -2.08, "asymmetry": 0.52}, "Y2": {"Vzz_1e21_V_per_m2": 2.7, "asymmetry": 0.62}, "Pd1": {"Vzz_1e21_V_per_m2": -1.43, "asymmetry": 0.69, "Vzz_axis": "along a", "isotope": "105Pd", "quadrupole_coupling_size_MHz": 22.8, "highest_NQR_line_MHz": 6.36}, "Pd2": {"Vzz_1e21_V_per_m2": 1.28, "asymmetry": 0.62, "Vzz_axis": "at 63° to its shortest bond (to Sn)", "isotope": "105Pd", "quadrupole_coupling_size_MHz": 20.5, "highest_NQR_line_MHz": 5.77}, "Pd3": {"Vzz_1e21_V_per_m2": -3.81, "asymmetry": 0.95, "Vzz_axis": "along a", "isotope": "105Pd", "quadrupole_coupling_size_MHz": 60.8, "highest_NQR_line_MHz": 16.2}, "Sn1": {"Vzz_1e21_V_per_m2": 22.5, "asymmetry": 0.38}, "Sn2": {"Vzz_1e21_V_per_m2": -8.9, "asymmetry": 0.62}, "Sn3": {"Vzz_1e21_V_per_m2": 13.0, "asymmetry": 0.41}, "Sn4": {"Vzz_1e21_V_per_m2": 8.82, "asymmetry": 0.79}, "Sn5": {"Vzz_1e21_V_per_m2": 6.75, "asymmetry": 0.61}}}, "structure": {"cell": {"a": 4.495, "b": 26.439, "c": 7.387}, "sites": [["Y", "4a", 0, 0.0236, 0], ["Y", "4a", 0, 0.3272, 0.0116], ["Pd", "4a", 0, 0.105, 0.7406], ["Pd", "4a", 0, 0.2777, 0.5378], ["Pd", "4a", 0, 0.4496, 0.7765], ["Sn", "4a", 0, 0.0965, 0.3706], ["Sn", "4a", 0, 0.2036, 0.8164], ["Sn", "4a", 0, 0.212, 0.2403], ["Sn", "4a", 0, 0.3814, 0.4908], ["Sn", "4a", 0, 0.4523, 0.1613]], "relaxed_in": "r²SCAN", "starting_structure": "a calculated one from the Alexandria database"}, "ground_state": {"method": "r²SCAN", "program": "our DFT code", "energy_above_hull_meV_per_atom": 10, "magnetic_order": "none"}, "notes_on_the_results": {"notes": ["At Pd2, a coarser mesh of k-points changes the gradient by 6%.", "By Löwdin's projections, Pd1's d orbitals hold 9.31 electrons, and dxy + dx²−y² − (dxz + dyz)/2 − dz² is −0.03, with z along the axis of Vzz; Pd2's d orbitals hold 9.32 electrons, and dxy + dx²−y² − (dxz + dyz)/2 − dz² is 0.00, with z along the axis of Vzz; Pd3's d orbitals hold 9.32 electrons, and dxy + dx²−y² − (dxz + dyz)/2 − dz² is 0.00, with z along the axis of Vzz. These counts move charge from anions to cations, so they compare only between sites with like neighbours, and to about 0.03 electron. A positive imbalance makes Vzz more positive, but uneven p orbitals, which aren't counted, often outweigh it.", "The gradient at Pd1, Pd2 and Pd3 is what is left of large parts that cancel. In our repeats of gradients over 0.3 × 10²¹ V/m² that passed our other checks, our DFT code's and VASP's sizes differed by over a quarter at 3 of 36 sites of Pd and 12 of 55 of Pt.", "At Y1, Y2, Sn1, Sn2, Sn3, Sn4 and Sn5, a coarser mesh of k-points may change the gradient by up to a quarter, or by 0.04 × 10²¹ V/m² where it is small.", "Where the asymmetry is near 1, Vzz's sign and axis say little."]}, "run_times": {"this_property": ["Our DFT code, r²SCAN single point with electric field gradients, 2 runs (20 atoms): 52 s (288 k-points) and 90 s (450 k-points) on 16 vCPUs (Intel Xeon).", "Our DFT code, r²SCAN single point (20 atoms, 288 k-points): 43 s on 16 vCPUs (AMD EPYC).", "Together these used 49 vCPU-minutes."]}}